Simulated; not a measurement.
{"formula": "V4GaAlN2", "space_group": "P-6m2", "property": "plasma frequency and Fermi velocity", "method": {"name": "r²SCAN", "program": "The DFT code and BoltzTraP2 26.3.1", "known_error": "In our tests on 28 metals, its plasma frequencies missed the measured ones by 13% in the median and were mostly too high, most of all in the magnets Fe and FeSn, at 1.7 and 2.6 times the measured."}, "notes": ["BoltzTraP2 interpolated the bands from 483 irreducible k-points. The sums over the Fermi surface are at 300 K, without spin–orbit coupling, averaged over magnetic domains. The plasma frequency is Drude's, unscreened. All electrons are taken to have one mean free path λ, which isn't calculated. Correlations that make electrons heavier are left out.", "These are the figures of the magnetic order that is given, and can change much with that order.", "The remaining notes are on the crystal's structure and ground state.", "r²SCAN can give a metal moments that are too large, or that the real one lacks, and can choose the wrong order."], "caution": "The crystal's structure or ground state is in some doubt; see the notes after the results.", "values": {"plasma_frequency_eV": 2.64, "rms_fermi_velocity_1e5_m_per_s": 2.36, "resistivity_times_mean_free_path_1e-16_ohm_m2": 18.1, "lowest_plasma_frequency_eV": 1.3, "highest_plasma_frequency_eV": 3.1, "resistivity_times_mean_free_path_along_best_axis_1e-16_ohm_m2": 13.7, "resistivity_times_mean_free_path_along_worst_axis_1e-16_ohm_m2": 50.4}, "structure": {"cell": {"a": 2.862, "c": 13.137}, "sites": [["V", "2g", 0, 0, 0.3348], ["V", "2h", "1/3", "2/3", 0.1614], ["Ga", "1a", 0, 0, 0], ["Al", "1d", "1/3", "2/3", 0.5], ["N", "2i", "2/3", "1/3", 0.2478]], "relaxed_in": "r²SCAN", "starting_structure": "a calculated one, made by putting other elements into a structure from the Materials Project or the Crystallography Open Database and relaxing it with the learned potential PET-OMat"}, "ground_state": {"method": "r²SCAN", "program": "dft", "energy_above_hull_meV_per_atom": 46, "magnetic_order": "antiferromagnetic"}, "notes_on_the_results": {"notes": ["The plasma frequency is 3.10 eV in the ab plane and 1.30 along c, with a root mean square of 2.64. On their own k-mesh, these sums have 0.56 states per eV and atom at the Fermi level.", "The resistivity times λ is 13.7 × 10⁻¹⁶ Ω m² in the ab plane and 50.4 along c, with a harmonic mean of 18.1.", "The remaining notes are on the crystal's structure and ground state.", "In its magnetic order, a distortion strains the crystal by up to 0.3%, which is averaged out in the structure that is given."]}, "run_times": {"this_property": ["r²SCAN single point with band energies, 5 runs (16 atoms, 648 k-points, spin-polarised): from 42 s (bands at 82 k-points) to 96 s (bands at 483 k-points) on 16 vCPUs (AMD EPYC), summing to 6.1 min.", "BoltzTraP2, band interpolation and Boltzmann transport, 3 runs (16 atoms): from 5 s (16 bands, 82 irreducible k-points) to 7 s (16 bands, 483 irreducible k-points) on 4 vCPUs (AMD EPYC), summing to 18 s.", "Together these used 99 vCPU-minutes."]}}